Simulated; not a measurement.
{"formula": "Ce3O3S2", "space_group": "Pnma", "property": "Bader charges", "method": {"name": "r²SCAN, with Bader's analysis of the density", "program": "our DFT code", "known_error": "In our tests on over 100 crystals, our DFT code's and VASP's mean charges of an element differed by 0.01 e in the median, and by about 0.3 e at most, in perchlorates, where our DFT code's match a calculation with all the electrons."}, "notes": ["Sites are numbered by element in the order of the structure's list, and are given only where an element's atoms differ by 0.05 e or more.", "A Bader charge is not an oxidation state: in a salt it's usually smaller, and in an alloy it also counts how the atoms share the space.", "Our own script averages the atoms' charges, and gives any maximum of the density on a bond between two like atoms of a non-metal or metalloid to those atoms.", "Electrons between the atoms, as in an electride, count as an atom's unless the density has a maximum there.", "The remaining notes are on the crystal's structure and ground state.", "r²SCAN leaves the 4f electron of trivalent Ce at the Fermi level, which can make an insulator a metal. A partly filled 4f shell has several states in r²SCAN, and a calculation can end in one that is up to 0.1 eV per atom above the lowest.", "Without a U, r²SCAN can turn an insulating oxide or halide with moments into a metal.", "r²SCAN can give a metal moments that are too large, or that the real one lacks, and can choose the wrong order."], "values": {"mean_charges_e": {"Ce": 2.13, "O": -1.28, "S": -1.27}, "charges_of_unlike_sites_e": {"Ce1": 2.09, "Ce2": 2.18, "Ce3": 2.12, "O1": -1.32, "O2": -1.29, "O3": -1.24}, "mean_basin_volumes_Å3": {"Ce": 17.7, "O": 13.6, "S": 26.9}}, "structure": {"cell": {"a": 6.868, "b": 3.985, "c": 21.579}, "sites": [["Ce", "4c", 0.2097, 0.25, 0.1876], ["Ce", "4c", 0.2119, 0.25, 0.867], ["Ce", "4c", 0.2789, 0.25, 0.5263], ["O", "4c", 0.1269, 0.25, 0.9747], ["O", "4c", 0.3583, 0.25, 0.6272], ["O", "4c", 0.385, 0.25, 0.3387], ["S", "4c", 0.495, 0.25, 0.078], ["S", "4c", 0.4927, 0.25, 0.7701]], "relaxed_in": "r²SCAN", "starting_structure": "a calculated one from the Materials Project"}, "ground_state": {"method": "r²SCAN", "program": "our DFT code", "energy_above_hull_meV_per_atom": 0, "magnetic_order": "ferromagnetic"}, "run_times": {"this_property": ["Our DFT code, r²SCAN single point with Bader charges, with its SCF unconverged (32 atoms, 168 k-points, spin-polarised): 10 min on 16 vCPUs (AMD EPYC).", "Our DFT code, r²SCAN single point with Bader charges (32 atoms, 168 k-points, spin-polarised): 37 min on 32 vCPUs (AMD EPYC).", "Together these used 23 vCPU-hours."]}}